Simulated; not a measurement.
{"formula": "CoIrSn4", "space_group": "P4/mmm", "property": "Bader charges", "method": {"name": "r²SCAN, with Bader's analysis of the density", "program": "our DFT code", "known_error": "In our tests on over 100 crystals, our DFT code's and VASP's mean charges of an element differed by 0.01 e in the median, and by about 0.3 e at most, in perchlorates, where our DFT code's match a calculation with all the electrons."}, "notes": ["A Bader charge is not an oxidation state: in a salt it's usually smaller, and in an alloy it also counts how the atoms share the space.", "Our own script averages the atoms' charges, and gives any maximum of the density on a bond between two like atoms of a non-metal or metalloid to those atoms.", "Electrons between the atoms, as in an electride, count as an atom's unless the density has a maximum there.", "The values leave out spin–orbit coupling.", "The remaining notes are on the crystal's structure and ground state.", "r²SCAN puts the magnetic metals Cr, Fe and Co too low in energy beside many of their compounds, so one that has been made can seem unstable, most of all where that element is among its competing phases. r²SCAN puts grey tin, the reference for Sn, about 0.1 eV per atom too far below white tin, the metal (against the real difference in Mehl et al., arXiv:2010.07168). So a metal's formation energy can be about 0.1 eV too high for each Sn atom, as our fit to measured intermetallics also finds, with a wide scatter. That changes its energy above the hull only where elemental Sn is a competing phase."], "structure": {"cell": {"a": 4.413, "c": 6.301}, "sites": [["Co", "1a", 0, 0, 0], ["Ir", "1d", 0.5, 0.5, 0.5], ["Sn", "4i", 0, 0.5, 0.24]], "relaxed_in": "r²SCAN", "starting_structure": "a calculated one from the Open Quantum Materials Database"}, "values": {"mean_charges_e": {"Co": -0.55, "Ir": -1.35, "Sn": 0.47}, "mean_basin_volumes_Å3": {"Co": 15.3, "Ir": 23.9, "Sn": 20.9}}, "ground_state": {"method": "r²SCAN", "program": "our DFT code", "energy_above_hull_meV_per_atom": 41, "magnetic_order": "none"}, "run_times": {"this_property": ["Our DFT code, r²SCAN single point with Bader charges (6 atoms, 720 k-points): 19 s on 4 vCPUs (AMD EPYC)."]}}